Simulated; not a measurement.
{"formula": "ZnNi4O5", "space_group": "C2/m", "property": "band gap and magnetic moments under pressure", "method": {"name": "r²SCAN+U (U = 2.4 eV on Ni), from cells of slightly less and more volume with the shape and atoms relaxed, at 0 K", "program": "dft", "known_error": "In our tests of r²SCAN on nine mostly stiff crystals without moments, the gap's dE/d ln V was on average 1.0 eV from the measured one and its dE/dP 7 meV per GPa, though a soft crystal's error per GPa can be many times that, and those tests say nothing of a magnet's slopes."}, "notes": ["The remaining notes are on the crystal's structure and ground state.", "In our tests on oxides of divalent Mn or Ni, the gap in r²SCAN with a U was mostly too narrow, by up to 1.8 eV.", "r²SCAN+U can choose the wrong magnetic order, or give one to a crystal that really has none."], "values": {"gap_slope_with_pressure_meV_per_GPa": 26.6, "gap_slope_with_log_volume_eV": -5.54, "least_direct_gap_slope_with_log_volume_eV": -5.69, "log_moment_slope_with_log_volume": 0.1, "hydrostatic_bulk_modulus_GPa": 209}, "structure": {"cell": {"a": 9.851, "b": 2.973, "c": 7.268, "beta": 119.47}, "sites": [["Zn", "2a", 0, 0, 0], ["Ni", "4i", 0.2002, 0, 0.799], ["Ni", "4i", 0.4003, 0, 0.5996], ["O", "2c", 0, 0, 0.5], ["O", "4i", 0.2009, 0, 0.3021], ["O", "4i", 0.3989, 0, 0.1023]], "relaxed_in": "r²SCAN+U (U = 2.4 eV on Ni)", "starting_structure": "a calculated one from the Materials Project"}, "ground_state": {"method": "r²SCAN+U", "program": "dft", "energy_above_hull_meV_per_atom": 25, "band_gap_eV": 2.87, "magnetic_order": "antiferromagnetic"}, "notes_on_the_results": {"notes": ["With 2% less and more volume (steps of 0.02 in ln V), and the shape and atoms relaxed, in the same magnetic order, the pressure changes by +4.35 and −3.99 GPa, which is a bulk modulus of 209 GPa. Each 1% of volume changes a by 0.33%, b by 0.33% and c by 0.34%, and the angles too.", "The r²SCAN+U gap changes by +112 meV when squeezed and by −110 meV when stretched, so dE/d ln V is −5.54 eV and dE/dP is 26.6 meV per GPa.", "The least direct gap changes by +115 meV when squeezed and by −113 meV when stretched, so its dE/d ln V is −5.69 eV and its dE/dP is 27.3 meV per GPa.", "The integral of the spin density's size, which is 0.74 μB per atom, changes by −0.21% when squeezed and by +0.20% when stretched, so d ln m/d ln V is 0.10."]}, "run_times": {"this_property": ["r²SCAN+U relaxation in a fixed cell, 7 runs (20 atoms, 225 k-points, spin-polarised): from 16 s (2 steps) to 34 s (4 steps) on 16 vCPUs (AMD EPYC), summing to 2.9 min.", "r²SCAN+U single point with band energies, 3 runs (20 atoms, 225 k-points, bands at 65 k-points, spin-polarised): 16 to 20 s each on 16 vCPUs (AMD EPYC), summing to 52 s.", "Together these used 60 vCPU-minutes."]}}